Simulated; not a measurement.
{"formula": "Na3LiMn2O6", "space_group": "C2/m", "property": "electric field gradients and quadrupole couplings", "method": {"name": "r²SCAN+U (U = 1.7 eV on Mn)", "program": "dft", "known_error": "In our tests on 74 crystals, none a known magnet or with a U, 83 quadrupole couplings lay typically 10% from the measured ones, but small ones can be far off, and in four salts with nearly degenerate d orbitals Fe's Mössbauer splittings were mostly 1.6 to 3 times too large."}, "notes": ["The gradients are for atoms at rest. Vzz is the tensor's principal value of largest size. A coupling is the size of eQVzz/h, for the isotope's tabulated quadrupole moment Q (Stone, IAEA, INDC(NDS)-0833, 2021). A site's number counts its element's sites in the structure's order.", "The gradients are those of the magnetic state, whose order, uneven filling of the orbitals or slight distortion can give a site a gradient or an asymmetry that the structure's symmetry forbids. Where it makes a site's atoms differ, the largest is given. An NQR line leaves out the hyperfine field of that order, which would split it.", "The remaining notes are on the crystal's structure and ground state.", "In our tests on oxides, the gap in r²SCAN with a U missed measured ones by 0.5 eV on average, and was about as often too wide as too narrow.", "r²SCAN+U can choose the wrong magnetic order, or give one to a crystal that really has none."], "caution": "The crystal's structure or ground state is in some doubt; see the notes after the results.", "structure": {"cell": {"a": 5.06, "b": 8.767, "c": 5.524, "beta": 107.86}, "sites": [["Na", "2a", 0, 0, 0], ["Na", "4g", 0, 0.3418, 0], ["Li", "2d", 0, 0.5, 0.5], ["Mn", "4h", 0, 0.1671, 0.5], ["O", "4i", 0.2075, 0, 0.6962], ["O", "8j", 0.2458, 0.3202, 0.6974]], "relaxed_in": "r²SCAN+U (U = 1.7 eV on Mn)", "starting_structure": "a calculated one from the Alexandria database"}, "values": {"sites": {"Na1": {"Vzz_1e21_V_per_m2": -2.23, "asymmetry": 0.01, "Vzz_axis": "at 22° to its shortest bond (to O)", "isotope": "23Na", "quadrupole_coupling_size_MHz": 5.62, "highest_NQR_line_MHz": 2.81}, "Na2": {"Vzz_1e21_V_per_m2": -1.84, "asymmetry": 0.23, "Vzz_axis": "at 41° to its shortest bond (to O)", "isotope": "23Na", "quadrupole_coupling_size_MHz": 4.63, "highest_NQR_line_MHz": 2.34}, "Li": {"Vzz_1e21_V_per_m2": 0.058, "asymmetry": 0.16, "isotope": "7Li", "quadrupole_coupling_size_MHz": 0.056, "highest_NQR_line_MHz": 0.028}, "Mn": {"Vzz_1e21_V_per_m2": 1.11, "asymmetry": 0.04, "isotope": "55Mn", "quadrupole_coupling_size_MHz": 8.85, "highest_NQR_line_MHz": 2.65}, "O1": {"Vzz_1e21_V_per_m2": -7.37, "asymmetry": 0.45, "isotope": "17O", "quadrupole_coupling_size_MHz": 4.56, "highest_NQR_line_MHz": 1.32}, "O2": {"Vzz_1e21_V_per_m2": -7.52, "asymmetry": 0.43, "isotope": "17O", "quadrupole_coupling_size_MHz": 4.65, "highest_NQR_line_MHz": 1.35}}}, "ground_state": {"method": "r²SCAN+U", "program": "dft", "energy_above_hull_meV_per_atom": 0, "magnetic_order": "ferromagnetic", "kind_of_order_is_decided_in_this_method": false}, "notes_on_the_results": {"notes": ["The remaining notes are on the crystal's structure and ground state.", "The magnetic order is undecided, since the lowest states are too close to rank with confidence.", "The gap depends on the order: in r²SCAN+U and on the same k-points, another state, with opposed spins and no net moment, has a gap that is 0.18 eV wider."]}, "run_times": {"this_property": ["r²SCAN+U single point with electric field gradients (12 atoms, 384 k-points, spin-polarised): 34 s on 16 vCPUs (Intel Xeon)."]}}